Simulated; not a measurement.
{"formula": "RbKNa2O2", "space_group": "P-3m1", "property": "effective masses", "method": {"name": "r²SCAN without spin–orbit coupling or phonons, as the bare bands' conductivity masses, averaged over each edge's carriers at 300 K", "program": "The DFT code and BoltzTraP2 26.3.1", "known_error": "We have no test on bands as narrow as its holes', whose masses depend strongly on the functional, and whose real carriers often hop as small polarons, while in our tests the electrons' masses of 12 semiconductors were 8% off HSE06's."}, "notes": ["A carrier's mass is the harmonic mean over directions.", "The distance to the next band is the least at one k-point, among the states within 0.1 eV of the edge.", "The remaining notes are on the crystal's structure and ground state.", "The gap in r²SCAN is typically 20 to 30% too narrow, by our tests."], "values": {"electron_mass_mₑ": 0.38, "electron_masses_by_direction_mₑ": {"in the ab plane": 0.41, "along c": 0.33}, "electron_density_of_states_mass_mₑ": 0.37, "effective_density_of_conduction_states_at_300_K_per_cm3": 5.7e+18, "conduction_bottom_at": "Γ", "distance_to_the_next_conduction_band_eV": 2.41, "hole_mass_mₑ": 4.0, "hole_masses_by_direction_mₑ": {"in the ab plane": 4.8, "along c": 3.0}, "hole_density_of_states_mass_mₑ": 4.0, "effective_density_of_valence_states_at_300_K_per_cm3": 2e+20, "valence_top_at": "Γ", "distance_to_the_next_valence_band_eV": 0.0}, "structure": {"cell": {"a": 3.954, "c": 7.868}, "sites": [["Rb", "1a", 0, 0, 0], ["K", "1b", 0, 0, 0.5], ["Na", "2d", "1/3", "2/3", 0.2711], ["O", "2d", "1/3", "2/3", 0.7335]], "relaxed_in": "r²SCAN", "starting_structure": "a calculated one from the Alexandria database"}, "ground_state": {"method": "r²SCAN", "program": "dft", "energy_above_hull_meV_per_atom": 63, "magnetic_order": "none"}, "run_times": {"this_property": ["r²SCAN single point with band energies, 6 runs (6 atoms, 108 k-points): from 7 s (bands at 69 k-points) to 16 s (bands at 320 k-points) on 4 vCPUs (Intel Xeon), summing to 63 s.", "BoltzTraP2, band interpolation and Boltzmann transport (6 atoms, 6 bands, 353 irreducible k-points): 33 s on 4 vCPUs (AMD EPYC).", "Together these used 6.4 vCPU-minutes."]}}